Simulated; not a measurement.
{"formula": "Tl3Sr2BiO8", "space_group": "R3m", "property": "refractive index and optical absorption", "method": {"name": "r²SCAN by independent particles, moved to HSE06's gap, without excitons, local fields, phonons or spin–orbit coupling", "program": "dft", "known_error": "In our tests on 54 crystals with direct gaps over 1.2 eV, it missed the refractive index measured below the gap by 3% on average, while Abbe numbers were about a quarter too high, and absorption near the edge was often only half the measured."}, "notes": ["If p, d or f levels of Tl and Bi form a band edge, spin–orbit coupling mixes them, which can shrink the spread between polarisations.", "The onsets share the error of HSE06's gap. In our tests on 150 semiconductors to which it gave 1 to 4 eV, HSE06 missed the measured gap by 0.3 eV on average, and was up to about 1 eV too narrow in ionic ones.", "Coordinates of k are in the reciprocal axes of the conventional cell.", "The remaining notes are on the crystal's structure and ground state.", "The gap in r²SCAN is typically 20 to 30% too narrow, by our tests."], "caution": "Some of these results are doubtful; see the notes after them.", "values": {"refractive_index_at_long_wavelengths": 2.21, "electronic_permittivity": 4.86, "refractive_index_at_589_nm": 2.39, "refractive_index_at_589_nm_by_polarisation": {"across c": 2.38, "along c": 2.41}, "birefringence_at_long_wavelengths": 0.046, "birefringence_at_589_nm": 0.033, "abbe_number": null, "onset_of_direct_absorption_at_1_per_μm_eV": 2.45, "onset_above_band_gap_eV": 0.09, "onset_of_direct_absorption_at_10_per_μm_eV": 2.98, "direct_absorption_at_589_nm_per_μm": 0, "efficiency_of_an_ideal_solar_cell_0.5_μm_thick_by_direct_absorption_percent": 12.7}, "structure": {"cell": {"a": 6.846, "c": 17.721}, "sites": [["Tl", "9b", 0.1623, 0.8377, 0], ["Sr", "3a", 0, 0, 0.1669], ["Sr", "3a", 0, 0, 0.7882], ["Bi", "3a", 0, 0, 0.5433], ["O", "3a", 0, 0, 0.3872], ["O", "3a", 0, 0, 0.9294], ["O", "9b", 0.1676, 0.8324, 0.2575], ["O", "9b", 0.1827, 0.8173, 0.7376]], "relaxed_in": "r²SCAN", "starting_structure": "a calculated one from the Alexandria database"}, "ground_state": {"method": "r²SCAN", "program": "dft", "energy_above_hull_meV_per_atom": 89, "magnetic_order": "none"}, "notes_on_the_results": {"notes": ["Every transition is moved up by 0.62 eV, which makes the least direct gap 2.45 eV, as in HSE06. The band gap in HSE06 is 2.36 eV, and without phonons nothing is absorbed between the two.", "The transition across r²SCAN's least direct gap, at the zone-boundary point k = (0, 0, 1.5), is allowed: its Kane energy 2|p|²/m is 1.38 eV, as a mean over polarisations (0.00 across c and 4.1 along c).", "Some polarisation reaches 1 per μm at 2.45 eV, and at 2.65 eV all of them do, a spread of 0.21 eV. By axis, it is first reached at 2.65 eV across c and 2.45 eV along c.", "Up to 9 eV, the mean ε₂, smoothed by 0.1 eV, has 5 peaks, of which the lowest in energy and the most prominent are 3.7 at 3.4 eV, 4.1 at 5.1 eV, 5.1 at 6.1 eV and 4.5 at 7.2 eV.", "The mean index rises by 0.2710 from 656 to 486 nm, for an Abbe number of 5.1, which doesn't count, since the crystal absorbs at or near those wavelengths.", "Sunlight (AM1.5G) offers 8.1 mA/cm² above the band gap of 2.36 eV, of which a film 500 nm thick on a mirror, with no reflection at its front, absorbs 6.7 by direct transitions. With only the radiative loss of a perfect absorber with that gap, a film's efficiency would be 12.7%.", "Spin–orbit coupling, which is left out, narrows the least direct gap by 0.08 eV, and may move the onsets by as much."]}, "run_times": {"this_property": ["HSE06 single point with band energies (14 atoms, 50 k-points, bands at 2 k-points): 57 s on 16 vCPUs (Intel Xeon).", "r²SCAN single point with independent-particle optics (14 atoms, 4×4×4 k-mesh, 120 bands, k·p interpolation between the k-points): 36 s on 4 vCPUs (Intel Xeon).", "r²SCAN single point with independent-particle optics (14 atoms, 4×4×4 k-mesh, 1 k-point for the optics, 32 empty bands): 17 s on 4 vCPUs (Intel Xeon).", "Together these used 19 vCPU-minutes."]}}